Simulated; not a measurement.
{"formula": "RhPdPt6", "space_group": "P4/mmm", "property": "plasma frequency and Fermi velocity", "method": {"name": "r²SCAN", "program": "The DFT code and BoltzTraP2 26.3.1", "known_error": "In our tests on 28 metals, its plasma frequencies missed the measured ones by 13% in the median and were mostly too high, most of all in the magnets Fe and FeSn, at 1.7 and 2.6 times the measured."}, "notes": ["These are the figures of the magnetic order that is given, and can change much with that order.", "The remaining notes are on the crystal's structure and ground state.", "The magnetic orders were compared without spin–orbit coupling, which is strong on Rh, and can change which is lowest.", "r²SCAN can give a metal moments that are too large, or that the real one lacks, and can choose the wrong order."], "caution": "Some of these results are doubtful; see the notes after them.", "values": {"plasma_frequency_eV": null, "rms_fermi_velocity_1e5_m_per_s": null, "resistivity_times_mean_free_path_1e-16_ohm_m2": null, "spin_polarisation_of_current_percent": null}, "structure": {"cell": {"a": 3.922, "c": 7.859}, "sites": [["Rh", "1a", 0, 0, 0], ["Pd", "1b", 0, 0, 0.5], ["Pt", "1c", 0.5, 0.5, 0], ["Pt", "1d", 0.5, 0.5, 0.5], ["Pt", "4i", 0, 0.5, 0.247]], "relaxed_in": "r²SCAN", "starting_structure": "a calculated one from the Alexandria database"}, "ground_state": {"method": "r²SCAN", "program": "dft", "energy_above_hull_meV_per_atom": 0, "magnetic_order": "ferromagnetic"}, "notes_on_the_results": {"notes": ["The sums over the Fermi surface are at 300 K, without spin–orbit coupling. The plasma frequency is Drude's, unscreened. All electrons are taken to have one mean free path λ, which isn't calculated. Correlations that make electrons heavier are left out. The figures below failed a check, so they are only a guide, and aren't given as values.", "The plasma frequency is 6.98 eV in the ab plane and 6.14 along c, with a root mean square of 6.71. The root-mean-square velocity is 4.71 × 10⁵ m/s.", "The resistivity times λ is 5.61 × 10⁻¹⁶ Ω m² in the ab plane and 7.23 along c, with a harmonic mean of 6.06.", "The mean plasma frequency is 4.93 eV for the majority spin and 4.55 eV for the minority spin, which add in squares. In these sums the two spins have 0.55 and 0.62 states per eV and atom, with root-mean-square velocities of 5.05 and 4.39 × 10⁵ m/s. With one relaxation time, the current's spin polarisation is 8%, in favour of the majority spin.", "These figures fail our check of the slopes at some points, where the interpolated ones are about 7% too shallow.", "The remaining notes are on the crystal's structure and ground state.", "Spin–orbit coupling takes the ground state's density of states at the Fermi level from 1.17 to 1.43 per eV per atom. So large a change may come from a sharp peak, and is then unreliable."]}, "run_times": {"this_property": ["r²SCAN single point with band energies, 63 runs (8 atoms, 810 k-points, spin-polarised): from 14 s (bands at 72 k-points) to 31 s (bands at 320 k-points) on 16 vCPUs (AMD EPYC), summing to 24 min.", "BoltzTraP2, band interpolation and Boltzmann transport, 5 runs (8 atoms, 25 bands): from 25 s (72 irreducible k-points) to 73 s (2,601 irreducible k-points) on 4 vCPUs (Intel Xeon), summing to 3.1 min.", "BoltzTraP2, band interpolation and Boltzmann transport, 2 runs (8 atoms, 25 bands): 5.2 min (6,912 irreducible k-points) and 21 min (14,415 irreducible k-points) on 32 vCPUs.", "Together these used 21 vCPU-hours."]}}